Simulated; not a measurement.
{"formula": "Ba3Pd4Bi2As2", "space_group": "P-3m1", "property": "orbital make-up of the electronic states", "method": {"name": "r²SCAN+rVV10, with Löwdin's projections of the states", "program": "our DFT code", "known_error": "In our tests on 61 crystals, our DFT code and VASP agreed within 0.05 eV on a centre and 1 point on a share nine times in ten, but another choice of orbitals often changes a share by 10 to 60% of itself, and typically moves a centre by 0.1 eV, or by 0.3 for an early metal's d and 0.7 for a metal's p."}, "notes": ["Our DFT code projects the states on free atoms' orbitals, made orthogonal by Löwdin's method, and our own script averages over energy, so counts and shares are approximate.", "A shell's centre is the mean energy of the middle 80% of its filled states, over all its element's atoms, and its marks are the means around their 10% and 90% points. Its count includes its share of the bonds, so a formally empty shell has one too.", "Energies are from the Fermi level, and states are counted down to −12 eV, or −17 for Ba 5p, Bi 6s, Bi 6p, As 4s and As 4p. A shell may have gaps between its marks, so its centre is a mean and needn't be a level. Weight in a distant band can pull a mark far out, and the centre too.", "Densities of states are of both spins, and are converged to about 5%, except beside narrow peaks and in dips. Those at the Fermi level are averaged over about 0.1 eV, so beside a steep edge they take in its tail.", "The rest of the states lies in shells that aren't named, such as most elements' outer s, or in no orbital, as between the atoms. Most metals' empty p shells aren't projected on, so their neighbours' counts and shares take in part of that weight.", "The empty d shell of Ba is projected on for the shares, and not for the counts.", "The d shell of Ba is wide enough to take in part of the neighbours' states, so its weight at the Fermi level can be too high.", "These states are calculated without spin–orbit coupling, which would split Ba 5p and Bi 6p."], "values": {"filled_shells": {"Ba 5p": {"electrons_per_atom": 6.0, "centre_eV": -13.47, "lower_mark_eV": -13.9, "upper_mark_eV": -12.6}, "Pd 4d": {"electrons_per_atom": 9.4, "centre_eV": -2.93, "lower_mark_eV": -4.2, "upper_mark_eV": -1.5}, "Bi 6s": {"electrons_per_atom": 1.8, "centre_eV": -11.3, "lower_mark_eV": -11.9, "upper_mark_eV": -7.3}, "Bi 6p": {"electrons_per_atom": 3.6, "centre_eV": -2.86, "lower_mark_eV": -4.6, "upper_mark_eV": -0.6}, "As 4s": {"electrons_per_atom": 1.7, "centre_eV": -10.36, "lower_mark_eV": -11.6, "upper_mark_eV": -7.4}, "As 4p": {"electrons_per_atom": 4.3, "centre_eV": -2.31, "lower_mark_eV": -4.2, "upper_mark_eV": -0.4}}, "states_at_the_fermi_level_per_eV_per_atom": 0.46, "mean_states_per_eV_per_atom_in_ranges_from_the_fermi_level": {"−1.5 to 0 eV": 0.68, "−0.3 to 0 eV": 0.38, "0 to 0.3 eV": 0.48, "0 to 1.5 eV": 0.37}, "shares_at_the_fermi_level_percent": {"Bi 6p": 32, "Pd 4d": 25, "As 4p": 18, "Ba 5d": 16, "Bi 6s": 1, "As 4s": 1, "the rest": 7}, "states_at_the_fermi_level_per_eV_per_atom_of_its_element": {"Ba 5d": 0.27, "Pd 4d": 0.32, "Bi 6s": 0.031, "Bi 6p": 0.8, "As 4s": 0.018, "As 4p": 0.46}}, "structure": {"cell": {"a": 4.444, "c": 17.486}, "sites": [["Ba", "1a", 0, 0, 0], ["Ba", "2c", 0, 0, 0.2542], ["Pd", "2d", "1/3", "2/3", 0.1313], ["Pd", "2d", "1/3", "2/3", 0.5524], ["Bi", "2d", "1/3", "2/3", 0.4004], ["As", "2d", "1/3", "2/3", 0.8672]], "relaxed_in": "r²SCAN+rVV10", "starting_structure": "a calculated one from the Alexandria database"}, "ground_state": {"method": "r²SCAN+rVV10", "program": "our DFT code", "energy_above_hull_meV_per_atom": 95, "magnetic_order": "none"}, "notes_on_the_results": {"notes": ["Within 1.5 eV of the Fermi level the density of states, per eV and atom and averaged over about 0.1 eV, is highest (1.00) at −0.50 eV. It stays above half of that from −1.73 to −0.33 eV, which reaches beyond those 1.5 eV. Within 1.5 eV of the Fermi level it is lowest (0.28) at +1.25 eV."]}, "run_times": {"this_property": ["Our DFT code, r²SCAN+rVV10 single point with density of states, 2 runs (11 atoms, 243 k-points, 1,156-point k-mesh for the density of states): 38 to 39 s each on 16 vCPUs (Intel Xeon).", "Of these, the runs added for the analysis of the shells (methods run: r²SCAN+rVV10) used 10 vCPU-minutes.", "Of these, the runs added for the analysis of the Fermi level (methods run: r²SCAN+rVV10) used 10 vCPU-minutes.", "A calculation may also rest on runs that weren't added for it."]}}